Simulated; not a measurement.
{"formula": "Ba2AlSbSe5", "space_group": "Cmc2_1", "property": "lattice thermal conductivity", "of": {"temperature_K": 300}, "method": {"name": "the phonons' Boltzmann equation with three-phonon, four-phonon and isotope scattering, and wave-like tunnelling between branches, on forces from r²SCAN+rVV10", "program": "The DFT code, phono3py 4.13 and FourPhonon 1.3, with our own scripts for the force constants", "known_error": "In our test of r²SCAN near 300 K on 7 crystals with such strongly damped phonons, it was typically a factor of 1.4 from the measured value, and mostly too low."}, "notes": ["The crystal is taken as perfectly ordered, and any mixing of its elements on one kind of site, as in a solid solution, would usually lower the conductivity, and greatly if their masses differ widely.", "The conductivity is a mean over directions, for the perfect lattice as it is at 0 K, whether or not that survives to this temperature.", "The force constants were fitted to the forces in 78 randomly displaced supercells, with Born charges found by perturbation theory with r²SCAN.", "The strongest bonds set the cubic forces' share, which says little of a loosely held atom.", "The carriers' medians are weighted by the heat that each mode carries, and that of the free path needn't be the product of the other two. These medians follow whichever modes still carry the heat, so more scattering can raise them.", "The carriers' speed along a direction is only its part that way, and the figures that name no direction are of the mean.", "Branches are counted from the lowest at each wavevector.", "The phonons' mesh has 390 wavevectors, and a listed mode's share of the heat is that of all its equivalent wavevectors together. The modes nearest Γ also stand for the longer waves that the mesh misses, so their shares, and those of the lowest frequencies, depend on the mesh. The four-phonon rates are sampled at random, so the lifetime and share of a mode that is scattered mostly that way can be far off.", "Tunnelling between branches is in the conductivity, and is left out of the shares of the heat and of the medians.", "An element's sites are numbered in the order in which the structure lists them.", "Wavevectors q are in the reciprocal axes of the conventional cell.", "The values leave out spin–orbit coupling.", "The remaining notes are on the crystal's structure and ground state.", "The gap in r²SCAN+rVV10 is typically 20 to 30% too narrow, by our tests."], "caution": "Some of these results are doubtful; see the notes after them.", "structure": {"cell": {"a": 4.199, "b": 18.597, "c": 13.451}, "sites": [["Ba", "4a", 0, 0.1157, 0], ["Ba", "4a", 0, 0.1297, 0.3587], ["Al", "4a", 0, 0.4472, 0.2663], ["Sb", "4a", 0, 0.2039, 0.6548], ["Se", "4a", 0, 0.0251, 0.6747], ["Se", "4a", 0, 0.291, 0.0149], ["Se", "4a", 0, 0.3207, 0.3102], ["Se", "4a", 0, 0.3435, 0.6776], ["Se", "4a", 0, 0.494, 0.9211]], "relaxed_in": "r²SCAN+rVV10", "starting_structure": "a calculated one from the Alexandria database"}, "values": {"conductivity_W_per_m_K": 0.81, "conductivity_by_axis_W_per_m_K": {"a": 1.5, "b": 0.42, "c": 0.51}, "isotopically_pure_conductivity_W_per_m_K": 0.82, "conductivity_in_100_nm_grains_W_per_m_K": 0.73, "conductivity_by_axis_within_one_100_nm_grain_W_per_m_K": {"a": 1.4, "b": 0.37, "c": 0.46}, "frequency_below_which_heat_is_carried_in_100_nm_grains_cm-1": {"50%": 42, "90%": 199}, "percent_of_heat_by_the_lowest_three_branches_in_100_nm_grains": 47, "lattice_thermal_diffusivity_mm2_per_s": 0.6, "isochoric_heat_capacity_MJ_per_m3_K": 1.36, "heat_carriers": {"median_free_path_nm": 7.3, "median_speed_km_per_s": 1.6, "median_lifetime_ps": 4.7, "percent_of_heat_capacity_that_carries_half_the_heat": 1.7}, "heat_carriers_along_the_best_direction": {"median_speed_km_per_s": 1.4, "median_lifetime_ps": 4.1, "percent_of_heat_capacity_that_carries_half_the_heat": 1.8}, "heat_carriers_along_the_worst_direction": {"median_speed_km_per_s": 1.2, "median_lifetime_ps": 7.2, "percent_of_heat_capacity_that_carries_half_the_heat": 0.2}, "frequency_below_which_heat_is_carried_cm-1": {"50%": 37, "90%": 157}, "percent_of_heat_by_frequency_cm-1": {"0 to 50": 65, "50 to 100": 20, "100 to 150": 5, "150 to 200": 2, "200 to 250": 1, "250 to 300": 4, "over 300": 4}, "percent_of_heat_by_branch": {"1": 26, "2": 15, "3": 12, "4": 6, "5": 3, "6": 2, "7 to 54": 37}, "modes_that_carry_the_most_heat": [{"branch": 1, "at": "q = (1/13, 0, 1/5)", "equivalent_wavevectors": 4, "frequency_cm-1": 15, "speed_km_per_s": 2.0, "lifetime_ps": 36, "percent_of_heat": 3.3}, {"branch": 1, "at": "q = (1/13, 1/3, 1/5)", "equivalent_wavevectors": 8, "frequency_cm-1": 18, "speed_km_per_s": 2.0, "lifetime_ps": 15, "percent_of_heat": 2.5}, {"branch": 3, "at": "q = (0, 1/3, 0)", "equivalent_wavevectors": 2, "frequency_cm-1": 19, "speed_km_per_s": 3.0, "lifetime_ps": 20, "percent_of_heat": 2.5}, {"branch": 1, "at": "q = (1/13, 0, 0)", "equivalent_wavevectors": 2, "frequency_cm-1": 14, "speed_km_per_s": 2.3, "lifetime_ps": 28, "percent_of_heat": 2.1}, {"branch": 3, "at": "q = (0, 0, 1/5)", "equivalent_wavevectors": 2, "frequency_cm-1": 16, "speed_km_per_s": 3.1, "lifetime_ps": 19, "percent_of_heat": 1.9}, {"branch": 2, "at": "q = (1/13, 0, 0)", "equivalent_wavevectors": 2, "frequency_cm-1": 16, "speed_km_per_s": 2.6, "lifetime_ps": 18, "percent_of_heat": 1.7}, {"branch": 2, "at": "q = (1/13, 0, 1/5)", "equivalent_wavevectors": 4, "frequency_cm-1": 16, "speed_km_per_s": 2.1, "lifetime_ps": 16, "percent_of_heat": 1.6}, {"branch": 2, "at": "q = (1/13, 1/3, 0)", "equivalent_wavevectors": 4, "frequency_cm-1": 19, "speed_km_per_s": 2.3, "lifetime_ps": 12, "percent_of_heat": 1.4}], "heat_capacity_weighted_anharmonic_linewidth_percent_of_frequency": 5.5, "cubic_forces_at_classical_thermal_displacements_percent_of_harmonic": 20, "four_phonon_percent_of_heat_carrying_phonons_scattering": 17, "tunnelling_percent_of_conductivity": 28}, "ground_state": {"method": "r²SCAN+rVV10", "program": "dft", "energy_above_hull_meV_per_atom": 13, "magnetic_order": "none"}, "notes_on_the_results": {"notes": ["The conductivity would be 21% higher without four-phonon scattering, and 1% lower in the relaxation-time approximation.", "Our own correction for the longest sound waves, which phono3py's mesh samples poorly, gives 8% of the conductivity.", "The grains' walls are taken to scatter every phonon. The conductivity in grains includes 0.23 W/(m K) of tunnelling, which was calculated again with the walls' scattering added to the modes' widths. The values by axis within one grain include tunnelling.", "Tunnelling isn't calculated again for the mean values without four-phonon scattering and with one isotope of each element, but is held at 0.23 W/(m K).", "By the fitted force constants, the lowest optical mode at Γ is 27 cm⁻¹, with 73% of its kinetic energy on Se (41% on Se1 and 13% on Se4) and 16% on Sb; and the lowest mode of the waves that double the cell, at q = (0, 0, 1/2), is 21 cm⁻¹, moving the atoms mostly along b, with 52% of its kinetic energy on Se (15% on Se1 and 11% on Se4), 29% on Ba (15% on Ba2 and 14% on Ba1) and 16% on Sb. Under 40 cm⁻¹ the fit can be off by tens of cm⁻¹, and can hide a weak instability. A mode can be low because its atoms are heavy, so these shares needn't show which atom is held most loosely.", "At 300 K its phonons are strongly damped. Heat then also shifts their frequencies, which is left out, and can change the value by a third or more.", "A separate calculation of its harmonic spectrum, by frozen waves, found no imaginary mode at its own wavevectors."]}, "run_times": {"this_property": ["Drawing of randomly displaced supercells: 2 s on 4 vCPUs (AMD EPYC).", "r²SCAN+rVV10 single point, 82 runs: from 14 s (90 atoms, 2 k-points) to 2.4 min (90 atoms, 2×2×2 k-mesh) on 16 vCPUs, summing to 57 min.", "r²SCAN DFPT permittivity and Born charges with their ground state (18 atoms, 40 k-points, further k-points of its own for the field's response): 2.3 min on 16 vCPUs (Intel Xeon).", "phono3py and FourPhonon, phonon Boltzmann transport with three-phonon scattering and randomly sampled four-phonon processes, after a fit of force constants to given forces (18 atoms, 390 three-phonon q-points): 4.0 min on 16 vCPUs (AMD EPYC).", "Together these used 17 vCPU-hours."]}}